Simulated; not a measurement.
{"formula": "Mn4Ge2CN", "space_group": "P-3m1", "property": "Bader charges", "method": {"name": "r²SCAN, with Bader's analysis of the density", "program": "our DFT code", "known_error": "In our tests on over 100 crystals, our DFT code's and VASP's mean charges of an element differed by 0.01 e in the median, and by about 0.3 e at most, in perchlorates, where our DFT code's match a calculation with all the electrons."}, "notes": ["Sites are numbered by element in the order of the structure's list, and are given only where an element's atoms differ by 0.05 e or more.", "A Bader charge is not an oxidation state: in a salt it's usually smaller, and in an alloy it also counts how the atoms share the space.", "Our own script averages the atoms' charges, and gives any maximum of the density on a bond between two like atoms of a non-metal or metalloid to those atoms.", "Electrons between the atoms, as in an electride, count as an atom's unless the density has a maximum there.", "The remaining notes are on the crystal's structure and ground state.", "r²SCAN can give a metal moments that are too large, or that the real one lacks, and can choose the wrong order.", "r²SCAN's large moments on Mn made several metals' volumes over 5% too large in our tests."], "caution": "The crystal's structure or ground state is in some doubt; see the notes after the results.", "values": {"mean_charges_e": {"Mn": 1.02, "Ge": -0.53, "C": -1.44, "N": -1.59}, "charges_of_unlike_sites_e": {"Mn1": 0.96, "Mn2": 1.08}, "mean_basin_volumes_Å3": {"Mn": 9.7, "Ge": 18.3, "C": 10.4, "N": 10.7}}, "structure": {"cell": {"a": 2.998, "c": 12.418}, "sites": [["Mn", "2d", "1/3", "2/3", 0.087], ["Mn", "2d", "1/3", "2/3", 0.4088], ["Ge", "2d", "1/3", "2/3", 0.7542], ["C", "1a", 0, 0, 0], ["N", "1b", 0, 0, 0.5]], "relaxed_in": "r²SCAN", "starting_structure": "a calculated one from the Open Quantum Materials Database"}, "ground_state": {"method": "r²SCAN", "program": "our DFT code", "energy_above_hull_meV_per_atom": 103, "magnetic_order": "antiferromagnetic"}, "notes_on_the_results": {"notes": ["The remaining notes are on the crystal's structure and ground state.", "In its magnetic order, a distortion strains the crystal by up to 0.4% and shifts atoms by up to 0.08 Å, which is averaged out in the structure that is given."]}, "run_times": {"this_property": ["Our DFT code, r²SCAN single point with Bader charges (16 atoms, 432 k-points, spin-polarised): 75 s on 16 vCPUs (AMD EPYC)."]}}